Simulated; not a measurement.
{"formula": "Ag2O", "space_group": "Pn-3m", "property": "point defect", "of": {"defect": "Ag vacancy"}, "method": {"name": "HSE06 supercell at one k-point, with the atoms held where r²SCAN left them after a search in PBEsol, and corrected for its size", "program": "VASP 6.6.1, with our DFT code for the band gap and the permittivities, and pydefect 0.10.1 for the correction", "known_error": "This sort of defect wasn't checked systematically, but donors' levels deeper than 0.1 eV were 0.3 eV from measured ones on average, and anion vacancies' 0.5 eV."}, "notes": ["The remaining notes are on the crystal's structure and ground state.", "r²SCAN puts Cu's and Ag's filled d levels too high, so such a compound's gap is typically 0.8 to 1.5 eV too narrow, and can close."], "caution": "Some of these results are doubtful; see the notes after them.", "values": {"host_band_gap_eV": 1.14, "stable_charges": [0, -1], "transition_levels": [{"charges": "0/-1", "above_valence_band_eV": null, "below_conduction_band_eV": null}]}, "structure": {"origin_choice": 2, "cell": {"a": 4.757}, "sites": [["Ag", "4b", 0, 0, 0], ["O", "2a", 0.25, 0.25, 0.25]], "relaxed_in": "r²SCAN", "starting_structure": "a measured one from the Crystallography Open Database"}, "ground_state": {"method": "r²SCAN", "program": "our DFT code", "energy_above_hull_meV_per_atom": 0, "magnetic_order": "none"}, "notes_on_the_results": {"notes": ["Charges from +1 to −1 were calculated, in a supercell of 48 atoms whose images lie 9.5 Å apart. There, at one mean-value k-point, away from Γ, VASP relaxed seven defect structures with PBEsol, and then, with r²SCAN, the best at each charge that the defect held. A relaxation stops, often at its first step in the second functional, once it is predicted to gain under 4 meV more in the first or 8 meV in the second, and that gain is counted. One that runs out of steps may have up to 50 meV left. The size correction (after Kumagai and Oba) uses a static permittivity of 6.9, from our DFT code's perturbation theory with r²SCAN. That functional gives this crystal a direct gap of only 0.24 eV, so the permittivity is a rough one, from a coarse k-mesh that avoids the points of high symmetry.", "VASP then ran HSE06 on two of the defect's structures and on the perfect cell, with the atoms held. Those are the states that were stable in r²SCAN or might become so, and the hybrid hasn't tested any other charge. The valence-band top is the perfect cell's highest level, moved by r²SCAN's step from its k-point to the true top, and the gap of 1.1 eV is HSE06's by our DFT code.", "A carrier is widely spread in the hybrid. In so small a cell its exchange with itself and the size correction then make its level too deep, so that isn't settled. In our tests such acceptors came out 0.15 to 0.35 eV deeper than measured.", "As the Fermi level rises through the gap, the defect's charge goes from 0 to −1. (0/−1) isn't settled, and came out 0.21 eV above the valence-band top and 0.93 eV below the conduction-band bottom. No positive state was found to be stable in the gap.", "Counting from the valence-band top, the study from r²SCAN's energies, in the same gap, has (0/−1) not settled.", "At a charge of −1, its 2 nearest O (at first 2.06 Å away) move about 0.25 Å inwards. At a charge of 0, with one unpaired electron and 39% of the atoms' spin on six Ag and two O, its 2 nearest O (at first 2.06 Å away) move by under 0.05 Å on average.", "At a charge of 0 a carrier has a wide orbital, which in so small a cell gains up to 0.15 eV too much by exchange with itself, so it may be bound that much less."]}, "run_times": {"this_property": ["Our DFT code, r²SCAN single point (6 atoms, 5×5×5 k-mesh): 7 s on 4 vCPUs (Intel Xeon).", "Our DFT code, HSE06 single point (6 atoms, 128 k-points): 10 s on 16 vCPUs (AMD EPYC).", "Our DFT code, r²SCAN single point with band energies (6 atoms, 256 k-points, bands at 4 k-points): 9 s on 4 vCPUs (Intel Xeon).", "Our DFT code, r²SCAN DFPT permittivity and Born charges with their ground state (6 atoms, 5×5×5 k-mesh): 2.3 min on 4 vCPUs (Intel Xeon).", "Our DFT code, r²SCAN DFPT Γ-point phonons with their ground state (6 atoms, 5×5×5 k-mesh): 10 min on 4 vCPUs (Intel Xeon).", "pydefect, finite-size charge corrections, 7 runs: 2 to 3 s each on 4 vCPUs, summing to 16 s.", "Its runs, timed or not, include those on the perfect crystal, and the semilocal search for the defect's structures."]}}